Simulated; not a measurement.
{"formula": "Mn3NpO6F2", "space_group": "C2/m", "property": "relaxed structure and formation energy", "method": {"name": "r²SCAN+U (U = 1.7 eV on Mn and 1 eV on Np)", "program": "dft", "known_error": "On 18 oxides and halides of Np and Pu in our tests, each left out of the fit of its elements' energies, it missed measured formation enthalpies by 0.04 eV per atom on average, but, partly against estimated enthalpies, it put some halides 0.05 to 0.27 too low."}, "notes": ["A learned potential took the relaxation's first steps, and DFT finished it. No distortion of lower symmetry was looked for, except any that an order of spins or orbitals brings, so the crystal may be unstable against one.", "The values with spin–orbit coupling rest on a further run, with no atom moved and the spins started along c. All the others leave it out.", "The hull is built from a list of measured and predicted phases of these elements, in the same method. Most of those were relaxed by a learned potential and then loosely by DFT, which in a few left the potential's cell as it was.", "The energies of the metals with a U, and of O₂, F₂ and Cl₂, each have a shift that is fitted to measured formation enthalpies.", "In our tests on fluorides of Cr and Co, the method favoured the metal's higher valence by about 0.2 eV per metal atom, which bears on the energy above the hull.", "In our tests on halides, partly against estimated enthalpies, the method favoured trivalent Np too much, by up to 0.25 eV per atom, which bears on the energy above the hull.", "A label such as Mn1 counts that element's sites, in the structure's order.", "The formation energy is relative to Mn's fitted energy, Np's fitted energy, O₂'s fitted energy and F₂'s fitted energy.", "Our list of phases has no other structure of this formula, so none was compared.", "The moments on neptunium are the spins alone, without the orbital moment, which opposes the spin and is usually as large or larger. The real moments on neptunium, and their order, may be quite different, or they may vanish.", "Neptunium has no stable isotope, so this crystal is radioactive.", "The formation energy isn't corrected for spin–orbit coupling.", "In our tests on oxides, the gap in r²SCAN with a U missed measured ones by 0.5 eV on average, and was about as often too wide as too narrow.", "r²SCAN+U can choose the wrong magnetic order, or give one to a crystal that really has none."], "caution": "Some of these results are doubtful; see the notes after them.", "structure": {"cell": {"a": 10.635, "b": 6.139, "c": 4.554, "beta": 94.79}, "sites": [["Mn", "2a", 0, 0, 0], ["Mn", "4f", 0.25, 0.25, 0.5], ["Np", "2d", 0, 0.5, 0.5], ["O", "4i", 0.3116, 0, 0.2998], ["O", "8j", 0.0852, 0.2577, 0.2766], ["F", "4i", 0.164, 0, 0.7595]], "relaxed_in": "r²SCAN+U (U = 1.7 eV on Mn and 1 eV on Np)", "before_relaxation": {"source": "a calculated one from the Alexandria database", "space_group": "C2/m", "cell": {"a": 10.732, "b": 6.221, "c": 4.654, "beta": 94.38}, "sites": [["Mn", "2a", 0, 0, 0], ["Mn", "4f", 0.25, 0.25, 0.5], ["Np", "2d", 0, 0.5, 0.5], ["O", "4i", 0.3137, 0, 0.301], ["O", "8j", 0.084, 0.2593, 0.2796], ["F", "4i", 0.1645, 0, 0.7581]]}}, "values": {"formation_energy_eV_per_atom": -2.485, "energy_above_hull_meV_per_atom": 98, "band_gap_eV": 0.82, "gap_is_direct": false, "least_direct_gap_eV": 1.03, "density_g_per_cm3": 6.01, "volume_Å3_per_atom": 12.35, "magnetic_order": "ferromagnetic", "kind_of_order_is_decided_in_this_method": true, "net_moment_μB_per_formula_unit": 14.0, "band_gap_with_spin_orbit_eV": 0.81, "dimensions_of_bonding": 3, "is_polar": false, "nearest_neighbours_Å": {"Mn–O": 1.93, "Np–O": 2.05, "Mn–F": 2.14}, "neighbours": {"Mn1": "2 F at 2.14 Å and 4 O at 2.17 Å [MnF₂O₄ octahedron, angles 87 to 93°]", "Mn2": "4 O (2 at 1.93 and 2 at 1.95 Å) and 2 F at 2.18 Å [MnO₄F₂ octahedron, uneven bonds, angles 83 to 97°]", "Np": "6 O (4 at 2.05 and 2 at 2.13 Å) [NpO₆ octahedron, angles 77 to 103°]", "O1": "2 Mn at 1.93 Å (106° apart) and 1 Np at 2.13 Å", "O2": "2 Mn at 1.95 and 2.17 Å and 1 Np at 2.05 Å", "F": "3 Mn (1 at 2.14 and 2 at 2.18 Å)"}, "shortest_distances_of_other_pairs_Å": {"Mn–Mn": 3.07, "Mn–Np": 3.07}, "lowest_mixture_of_other_formulas": [{"formula": "Mn5O8", "space_group": "C2/m", "share_of_atoms": 0.542, "formation_energy_eV_per_atom": -1.976, "structure_is_from": "the Materials Project"}, {"formula": "NpF4", "space_group": "C2/c", "share_of_atoms": 0.208, "formation_energy_eV_per_atom": -3.96, "structure_is_from": "OQMD"}, {"formula": "MnO2", "space_group": "P4_2/mnm", "share_of_atoms": 0.125, "formation_energy_eV_per_atom": -1.836, "structure_is_from": "the Materials Project"}, {"formula": "NpO2", "space_group": "Fm-3m", "share_of_atoms": 0.125, "formation_energy_eV_per_atom": -3.662, "structure_is_from": "the Materials Project"}], "energy_above_that_mixture_meV_per_atom": 98}, "notes_on_the_results": {"notes": ["Through its 4 O and 2 F, Mn1 shares corners with 8 Mn (Mn–O/F–Mn 127 to 132°) and 4 Np. Through its 4 O and 2 F, Mn2 shares edges with 2 Mn and 2 Np, and corners with 4 Mn (Mn–O/F–Mn 127 to 132°). Through its 6 O, Np shares edges with 4 Mn, and corners with 4 Mn.", "The gap depends on the magnetic order: on the k-points of the final runs in r²SCAN+U, an order with opposed spins at +7.2 meV per Mn or Np atom has a gap about 0.4 eV wider than the given order's.", "Occupations of the d and f shells' natural orbitals, out of 1 for each spin, with U = 1.7 eV on Mn and 1 eV on Np: Mn1, majority 1.00, 0.99 × 2, 0.98, 0.95 and minority 0.09, 0.07, 0.02 × 3; Mn2, majority 0.99 × 3, 0.98, 0.51 and minority 0.24, 0.12, 0.08, 0.07, 0.05; Np, majority 1.00, 0.45, 0.43, 0.35, 0.18, 0.15, 0.14 and minority 0.27, 0.24, 0.17, 0.10 × 2, 0.09, 0.01. These 5f orbitals are found without spin–orbit coupling, which would mix them, so the real states are combinations of them.", "The electrons with a U may settle in several states, and this is the lowest that a search found in this cell.", "The band gap is indirect, from the zone-boundary point k = (0.5, 0.5, 0) to the zone-boundary point k = (0.5, 0.5, −0.5). Both edges of the gap belong to the majority spin. The least direct gap within one spin lies at a point near k = (0.3, 0.53, −0.17). Here k is in the reciprocal axes of the conventional cell."]}, "run_times": {"relaxation_and_ground_state": ["The learned potential PET-OMat, first guess at the structure, which DFT may not use (12 atoms): 7 s on 4 vCPUs (Intel Xeon).", "r²SCAN+U single point, 9 runs (12 atoms, spin-polarised): from 23 s (32 k-points, light settings) to 54 s (120 k-points, light settings) on 4 vCPUs (Intel Xeon), summing to 5.7 min.", "r²SCAN+U single point, 27 runs (spin-polarised): from 15 s (12 atoms, 240 k-points, light settings) to 8.4 min (48 atoms, 80 k-points) on 16 vCPUs (Intel Xeon), summing to 34 min.", "r²SCAN+U search for the lowest filling of the orbitals, 2 runs (12 atoms, 30 k-points, spin-polarised, light settings): 25 to 26 s each on 4 vCPUs (Intel Xeon).", "r²SCAN+U relaxation, 4 runs (spin-polarised): from 53 s (12 atoms, 72 k-points, 6 steps) to 13 min (48 atoms, 24 k-points, 6 steps) on 16 vCPUs (Intel Xeon), summing to 18 min.", "r²SCAN+U single point with band energies, 3 runs (12 atoms, 320 k-points, spin-polarised): from 34 s (bands at 60 k-points) to 43 s (bands at 30 k-points) on 16 vCPUs (Intel Xeon), summing to 2.0 min.", "r²SCAN+U single point with band energies (12 atoms, 80 k-points, bands at 18 k-points, spin-polarised): 61 s on 4 vCPUs (Intel Xeon).", "r²SCAN+U+SOC single point with band energies (12 atoms, 80 k-points, bands at 18 k-points): 85 s on 16 vCPUs (Intel Xeon).", "Together these used 15 vCPU-hours."]}}